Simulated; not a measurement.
{"formula": "La6SiN4", "space_group": "Cmcm", "property": "relaxed structure and formation energy", "method": {"name": "r²SCAN", "program": "dft", "known_error": "On compounds other than oxides and halides in our tests, it missed measured formation enthalpies by 0.06 eV per atom and volumes by 1.6% on average. Its competing phases and elements may have used any of our builds. Put on one zero, their energies agreed within 0.13 meV per atom in nine of ten, but about one magnetic run in fifty ended in another state."}, "notes": ["A learned potential took the relaxation's first steps, and DFT finished it. No distortion of lower symmetry was looked for, except any that an order of spins or orbitals brings, so the crystal may be unstable against one.", "The states at the Fermi level are averaged over about 0.1 eV.", "A label such as La1 counts that element's sites, in the structure's order.", "The formation energy is relative to double hcp La, diamond Si and N₂ molecules.", "Our list of phases has no other structure of this formula, so none was compared."], "structure": {"cell": {"a": 3.837, "b": 12.577, "c": 19.704}, "sites": [["La", "4a", 0, 0, 0], ["La", "4c", 0, 0.149, 0.25], ["La", "8f", 0, 0.2782, 0.5781], ["La", "8f", 0, 0.4576, 0.1501], ["Si", "4c", 0, 0.8351, 0.25], ["N", "8f", 0, 0.0845, 0.1216], ["N", "8f", 0, 0.3595, 0.039]], "relaxed_in": "r²SCAN", "before_relaxation": {"source": "a calculated one from the Alexandria database", "space_group": "Cmcm", "cell": {"a": 3.824, "b": 12.543, "c": 19.65}, "sites": [["La", "4a", 0, 0, 0], ["La", "4c", 0, 0.1473, 0.25], ["La", "8f", 0, 0.278, 0.5785], ["La", "8f", 0, 0.4561, 0.1496], ["Si", "4c", 0, 0.8305, 0.25], ["N", "8f", 0, 0.0831, 0.1236], ["N", "8f", 0, 0.3596, 0.04]]}}, "values": {"formation_energy_eV_per_atom": -1.27, "energy_above_hull_meV_per_atom": 16, "cohesive_energy_eV_per_atom": 5.58, "band_gap_eV": 0.0, "states_at_fermi_level_per_eV_per_atom": 0.38, "unenhanced_sommerfeld_coefficient_mJ_per_K2_per_mol_of_atoms": 0.89, "density_g_per_cm3": 6.41, "volume_Å3_per_atom": 21.61, "magnetic_order": "antiferromagnetic", "kind_of_order_is_decided_in_this_method": true, "net_moment_μB_per_formula_unit": 0.0, "dimensions_of_bonding": 3, "is_polar": false, "nearest_neighbours_Å": {"La–N": 2.51, "La–Si": 3.03}, "neighbours": {"La1": "6 N (2 at 2.62 and 4 at 2.72 Å) and 12 La at 3.57 to 3.84 Å [LaN₆ octahedron]", "La2": "2 N at 2.66 Å (144° apart), 2 Si at 3.03 Å and 10 La (4 at 3.65, 2 at 3.84 and 4 at 4.00 Å) [1 more Si at 3.95 Å]", "La3": "5 N (1 at 2.53, 2 at 2.70 and 2 at 2.72 Å), 12 La at 3.61 to 4.00 Å and 1 Si at 3.67 Å", "La4": "3 N (1 at 2.51 and 2 at 2.56 Å), 2 Si at 3.15 Å and 10 La at 3.57 to 3.94 Å", "Si": "8 La (2 at 3.03, 4 at 3.15 and 2 at 3.67 Å) [1 more La at 3.95 Å]", "N1 and N2": "6 La at 2.51 to 2.72 Å"}, "shortest_distances_of_other_pairs_Å": {"Si–Si": 3.84}, "lowest_mixture_of_other_formulas": [{"formula": "La6N5", "space_group": "C2/m", "share_of_atoms": 0.667, "formation_energy_eV_per_atom": -1.408, "structure_is_from": "Alexandria"}, {"formula": "La4Si3", "space_group": "I-43d", "share_of_atoms": 0.212, "formation_energy_eV_per_atom": -0.762, "structure_is_by_analogy": true}, {"formula": "LaN", "space_group": "I4mm", "share_of_atoms": 0.121, "formation_energy_eV_per_atom": -1.531, "structure_is_from": "our own calculations"}], "energy_above_that_mixture_meV_per_atom": 16}, "notes_on_the_results": {"notes": ["The hull is built from a list of measured and predicted phases of these elements, in the same method. Most of those were relaxed by a learned potential and then loosely by DFT, which in a few left the potential's cell as it was. Unlike the crystal, the competing phases and elements weren't searched for opposed orders of spins that no one atom holds, which could lower some of them.", "Through its 2 to 6 N, each La shares edges with 0 to 12 La, and corners with 6 to 10 La (La–N–La 89 to 179°). That count leaves out Si.", "The LaN in the mixture lies 12 meV per atom below a measured form, which is in space group Fm-3m (COD 1537959).", "The relaxed crystal is itself among the listed phases, one from Alexandria.", "Each spin is spread over several atoms or lies between them. The spin density's absolute value adds up to 0.71 μB per formula unit, and the moments within atomic spheres, without their signs, to 0.09. The state that counts as parallel spins has a net moment of 0.62 μB per formula unit. DFT often gives a metal weak moments that the real one lacks, so this one's may not be real.", "Another opposed order of its spins, which wasn't relaxed, may lie as low, and would have somewhat different moments and bands."]}, "run_times": {"relaxation_and_ground_state": ["The learned potential PET-MAD, first guess at the structure, which DFT may not use (22 atoms): 13 s on 4 vCPUs (AMD EPYC).", "r²SCAN single point (22 atoms, 24 k-points, spin-polarised): 41 s on 4 vCPUs (AMD EPYC).", "r²SCAN single point, 8 runs: from 12 s (22 atoms, 96 k-points, light settings) to 70 s (44 atoms, 48 k-points, spin-polarised, light settings) on 16 vCPUs (AMD EPYC), summing to 4.5 min.", "r²SCAN relaxation, 2 runs (22 atoms, 80 k-points): 26 s (5 steps) and 50 s (spin-polarised, 6 steps) on 16 vCPUs (AMD EPYC).", "r²SCAN single point, 17 runs (spin-polarised, light settings): from 80 s (22 atoms, 40 k-points) to 13 min (44 atoms, 30 k-points) on 4 vCPUs (Intel Xeon), summing to 89 min.", "r²SCAN single point, 9 runs (44 atoms, spin-polarised): from 75 s (108 k-points) to 19 min (162 k-points) on 16 vCPUs (Intel Xeon), summing to 66 min.", "r²SCAN relaxation (44 atoms, 40 k-points, spin-polarised, 5 steps): 2.4 min on 16 vCPUs (Intel Xeon).", "r²SCAN single point with band energies (44 atoms, 162 k-points, bands at 99 k-points, spin-polarised): 4.6 min on 16 vCPUs (Intel Xeon).", "Together these used 27 vCPU-hours."]}}